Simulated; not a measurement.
{"formula": "Mg2Ti3O8", "space_group": "P6_3mc", "property": "point defect", "of": {"defect": "Mg vacancy", "site": ["Mg", "2b", "1/3", "2/3", 0]}, "method": {"name": "HSE06 supercell at one k-point, with the atoms held where r²SCAN left them after a search in PBEsol, and corrected for its size", "program": "VASP 6.6.1, with our DFT code for the band gap and the permittivities, and pydefect 0.10.1 for the correction"}, "notes": ["At a charge of 0 or above, the vacancy's holes can bond the anions around it in many ways. So further starting structures brought those anions together, or moved one towards the empty site. The most promising new structures, if any, were also relaxed in r²SCAN, and count where it finds them clearly lower. A still lower one isn't ruled out.", "Each charge's spin was chosen at a k-point that splits degenerate levels, and in PBEsol unless another came close there, so a higher one may be the true one. Only the nearest neighbours are listed, so longer bonds may be left out.", "The remaining notes are on the crystal's structure and ground state.", "In a wide-gap oxide of Ti, V, Nb, Ta, Mo or W, the gap in r²SCAN is typically 0 to 15% below the measured edge of absorption, by our tests."], "caution": "Some of these results are doubtful; see the notes after them.", "structure": {"cell": {"a": 5.915, "c": 9.341}, "sites": [["Mg", "2b", "1/3", "2/3", 0], ["Mg", "2b", "1/3", "2/3", 0.3931], ["Ti", "6c", 0.1628, 0.8372, 0.6726], ["O", "2a", 0, 0, 0.0649], ["O", "2b", "1/3", "2/3", 0.7856], ["O", "6c", 0.1634, 0.8366, 0.2713], ["O", "6c", 0.4811, 0.5189, 0.5503]], "relaxed_in": "r²SCAN", "starting_structure": "a calculated one from the Materials Project"}, "values": {"host_band_gap_eV": 4.39, "stable_charges": [4, 3, 2, -2], "transition_levels": [{"charges": "+4/+3", "above_valence_band_eV": 1.07, "below_conduction_band_eV": 3.32}, {"charges": "+3/+2", "above_valence_band_eV": null, "below_conduction_band_eV": null}, {"charges": "+2/-2", "above_valence_band_eV": 1.61, "below_conduction_band_eV": 2.78}]}, "ground_state": {"method": "r²SCAN", "program": "our DFT code", "energy_above_hull_meV_per_atom": 48, "magnetic_order": "none"}, "notes_on_the_results": {"notes": ["Charges from +4 to −2 were calculated, in a supercell of 78 atoms whose images lie 10.2 Å apart. There, at one mean-value k-point, away from Γ, VASP relaxed 48 defect structures with PBEsol, and then, with r²SCAN, the best at each charge that the defect held. A relaxation stops, often at its first step in the second functional, once it is predicted to gain under 4 meV more in the first or 8 meV in the second, and that gain is counted. One that runs out of steps may have up to 50 meV left. The size correction (after Kumagai and Oba) uses a static permittivity of 8 to 83 by axis. Of two sites it is on the one that is lowest in PBEsol at a charge of −2. Its other charges were started only there, and on another site its levels may differ.", "VASP then ran HSE06 on eight of the defect's structures and on the perfect cell, with the atoms held. Those are the states that were stable in r²SCAN or might become so, and the hybrid hasn't tested any other charge. The valence-band top is the perfect cell's highest level, moved by r²SCAN's step from its k-point to the true top, and the gap of 4.4 eV is HSE06's by our DFT code.", "A hybrid can put a charge's structures and spins in another order than r²SCAN does, and tends to favour bonds between anions. So any other one that r²SCAN had relaxed was to be repeated too, if by r²SCAN's differences of energy it would come within 0.2 eV of being stable in HSE06, or within 0.8 eV where it has more such bonds than r²SCAN's choice. That added two runs, at a charge of +4 and +2, but none of them changes the stable states.", "As the Fermi level rises through the gap, the defect's charge goes from +4 to +3, then +2, then −2. (+4/+3) lies 1.07 eV above the valence-band top and 3.32 eV below the conduction-band bottom. (+2/−2) lies 1.61 eV above the valence-band top and 2.78 eV below the conduction-band bottom. It takes more than one electron at once (negative U), and there the charge +1 lies 0.44 eV higher, 0 lies 1.05 eV higher and −1 lies 0.33 eV higher.", "At a charge of −2, its 4 nearest O (at first 1.96 to 2.00 Å away) move about 0.05 Å outwards. At a charge of +2, with two unpaired electrons and 90% of the atoms' spin on two O, one O atom nearby moves 2.0 Å, into the empty site, and then has 1 O at 1.25 Å. At a charge of +3, with one unpaired electron and 88% of the atoms' spin on two O, one O atom nearby moves 2.1 Å, into the empty site, and then has 2 O at 1.29 to 1.45 Å. At a charge of +4, one O atom nearby moves 1.9 Å, into the empty site, and then has 2 O at 1.38 to 1.48 Å, while one other O atom moves 1.6 Å towards the site, and 4 atoms have between them formed 3 O–O bonds of 1.38 to 1.48 Å.", "At a charge of +2, HSE06 leaves a force of 2.1 eV/Å, net of any in the perfect cell, on an atom, so that state might gain up to some tenths of an eV by relaxing.", "In the study in r²SCAN, the last hole at a charge of +4 is bound hardly more deeply, if at all, than one that traps itself in the perfect crystal, which gains 0.96 eV with its self-interaction avoided. So it may belong or pass to the host, and that charge may not be stable. In such a compound of Ti, HSE06's gap may be too wide as well as too narrow, and the levels' depths err with it.", "Separate calculations, on this crystal or similar ones, suggest that, at a charge of +2, +1 or 0, the vacancy may have a lower structure than this search found. So the values that this is estimated to change most aren't given, and others may be off by some tenths of an eV. The other values and notes are for the structures that were found, which may persist behind a barrier that wasn't calculated.", "At one or more charges, the potentials at the distant atoms, on which the correction for the supercell's size is aligned, disagree among themselves. So that correction is unusually uncertain there, and the values that it's likeliest to spoil aren't given.", "The remaining notes are on the crystal's structure and ground state.", "Learned potentials relaxed some other structures of this formula and put them higher, and DFT didn't calculate them, so one may still be lower."], "on_the_method": {"known_error": "This sort of defect wasn't checked systematically, but donors' levels deeper than 0.1 eV were 0.3 eV from measured ones on average, and anion vacancies' 0.5 eV."}}, "run_times": {"this_property": ["Our DFT code, r²SCAN single point (26 atoms, 48 k-points): 7 s on 4 vCPUs (Intel Xeon 6975P-C).", "Our DFT code, HSE06 single point with band energies (26 atoms, 32 k-points, bands at 1 k-point): 62 s on 16 vCPUs (AMD EPYC).", "Our DFT code, r²SCAN single point with band energies (26 atoms, 75 k-points, bands at 4 k-points): 15 s on 4 vCPUs (Intel Xeon 6975P-C).", "Our DFT code, r²SCAN DFPT Γ-point phonons, permittivity and Born charges with their ground state (26 atoms, 48 k-points, further k-points of its own for the field's response): 72 s on 16 vCPUs (AMD EPYC).", "pydefect, finite-size charge corrections, 63 runs: 2 to 7 s each on 4 vCPUs, summing to 2.6 min.", "Its runs, timed or not, include those on the perfect crystal, and the semilocal search for the defect's structures."]}}